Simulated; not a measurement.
{"formula": "Bi2Sn3Te2S4", "space_group": "R-3m", "property": "one free layer's structure and bands, and the energy to peel it off the crystal", "method": {"name": "r²SCAN+rVV10, with HSE06 for the gap that is marked so", "program": "dft", "known_error": "In our tests its exfoliation energies lay within the wide scatter of measurements for three crystals and 35% under the one measurement for a fourth, the gaps of 11 monolayers were on average a fifth narrower than tunnelling spectra give on a substrate (which itself narrows them), and the ionisation energies of three dichalcogenides were within 0.15 eV of the usual values on a substrate, so that with the narrow gaps their affinities came out 0.4 to 0.6 eV too large, while wide-gap BN's ionisation energy was 1.5 eV too small. Those tests were all without HSE06."}, "notes": ["Here k is in the reciprocal vectors of the layer's cell.", "The layer's other figures leave out spin–orbit coupling.", "The shortest contact between the crystal's layers is Te–Te.", "The layer was relaxed with about 14 Å of vacuum between its images, keeping its symmetry, and wasn't tested for distortions or unstable vibrations. Its cell is converged to about 0.3% by its stress, with any steps made between relaxations in fixed cells.", "The space group and the ground state are the bulk crystal's, as are the sizes of the errors in the later notes, though their warnings about the method hold for the layer too.", "The remaining notes are on the crystal's structure and ground state.", "Without spin–orbit coupling, the gap in r²SCAN+rVV10 of a compound of Pb, Bi or Po can be far wider than the real one, as it is in PbTe and Bi₂Te₃."], "caution": "Some of these results are doubtful; see the notes after them.", "values": {"exfoliation_energy_meV_per_Å2": 19.2, "exfoliation_energy_meV_per_atom": 26, "layer_band_gap_eV": 0.36, "layer_gap_is_direct": null, "layer_least_direct_gap_eV": 0.39, "layer_least_direct_gap_at": "Γ", "layer_band_gap_hse06_eV": 0.55, "layer_band_gap_with_spin_orbit_eV": 0.08, "layer_ionisation_energy_eV": 4.86, "layer_electron_affinity_eV": 4.5, "layer_magnetic_order": "none", "layer_thickness_between_outermost_nuclei_Å": 16.97, "layer_strain_when_freed_percent": 0.0, "layer_spacing_in_the_crystal_Å": 20.14, "shortest_contact_between_layers_Å": 3.99}, "structure": {"free_layer": {"layer_group_in_its_standard_setting": "p-3m1", "cell": {"a": 4.175, "b": 4.175, "gamma": 120.0}, "columns": ["element", "x", "y", "height_Å"], "atoms": [["Bi", 0.6667, 0.3333, -6.68], ["Bi", 0.3333, 0.6667, 6.68], ["Sn", 0.3333, 0.6667, -3.272], ["Sn", 0.0, 0.0, 0.0], ["Sn", 0.6667, 0.3333, 3.272], ["Te", 0.3333, 0.6667, -8.485], ["Te", 0.6667, 0.3333, 8.485], ["S", 0.0, 0.0, -4.878], ["S", 0.6667, 0.3333, -1.631], ["S", 0.3333, 0.6667, 1.631], ["S", 0.0, 0.0, 4.878]], "relaxed_in": "r²SCAN+rVV10"}, "bulk_crystal": {"cell": {"a": 4.175, "c": 60.435}, "sites": [["Bi", "6c", 0, 0, 0.4437], ["Sn", "3a", 0, 0, 0], ["Sn", "6c", 0, 0, 0.2792], ["Te", "6c", 0, 0, 0.193], ["S", "6c", 0, 0, 0.0806], ["S", "6c", 0, 0, 0.3603]], "relaxed_in": "r²SCAN+rVV10", "starting_structure": "a calculated one, made by putting other elements into a structure from the Materials Project or the Crystallography Open Database and relaxing it with the learned potential PET-OMat"}}, "ground_state": {"method": "r²SCAN+rVV10", "program": "dft", "energy_above_hull_meV_per_atom": 55, "magnetic_order": "none"}, "notes_on_the_results": {"notes": ["The layer's gap comes out indirect, with its valence top at a point near k = (0.4, 0.03) and its conduction bottom at Γ, but by under 0.1 eV, too little for the method to settle.", "In HSE06, by the DFT code, at the same positions and without spin–orbit coupling, the layer's gap is 0.55 eV, direct or nearly so. The crystal's gap in HSE06 is 0.26 eV.", "In the DFT code's r²SCAN+rVV10, the layer's gap is 0.08 eV with spin–orbit coupling and 0.36 eV without. The gaps alone don't show whether it has inverted the bands."]}, "run_times": {"this_property": ["r²SCAN+rVV10 single point, 6 runs (11 atoms): from 10 s (169 k-points, cell with vacuum) to 35 s (676 k-points) on 16 vCPUs (AMD EPYC), summing to 1.8 min.", "r²SCAN+rVV10 single point, 2 runs (11 atoms, cell with vacuum): 11 s (64 k-points) and 13 s (36 k-points) on 4 vCPUs (AMD EPYC).", "r²SCAN+rVV10 relaxation in a fixed cell, 2 runs (11 atoms, 169 k-points, cell with vacuum): 11 s (4 steps) and 12 s (5 steps) on 16 vCPUs (AMD EPYC).", "r²SCAN+rVV10 single point with band energies, 6 runs (11 atoms, 64 k-points, cell with vacuum): from 8 s (bands at 21 k-points) to 14 s (bands at 48 k-points) on 16 vCPUs (AMD EPYC), summing to 68 s.", "HSE06 single point with band energies, 4 runs (11 atoms, 49 k-points, bands at 3 k-points): from 20 s to 35 s (cell with vacuum) on 16 vCPUs (AMD EPYC), summing to 98 s.", "r²SCAN+rVV10+SOC single point with band energies, 2 runs (11 atoms, 36 k-points, cell with vacuum): 25 s (with a search for the band edges over many further k-points) and 30 s (bands at 11 k-points) on 16 vCPUs (AMD EPYC).", "Together these used 95 vCPU-minutes."]}}